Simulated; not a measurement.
{"formula": "Sr2IrO4", "space_group": "I4_1/acd", "property": "dilute substitutional solute", "of": {"solute": "B", "on_the_site_of": "O"}, "method": {"name": "r²SCAN supercell, relaxed in a fixed cell and corrected for its strain", "program": "dft", "known_error": "In pure non-magnetic metals, plain r²SCAN missed 22 measured heats of solution by 0.13 eV on average and up to 0.5, 32 changes of volume by 0.6 Å³ and up to 3.8, with transition metals' the worst, and 18 bindings with a vacancy by 0.07 eV and up to 0.2, and all three heats at saturation were 0.3 to 0.7 eV too high; no compound was checked; no magnet was checked in this functional."}, "notes": ["An element's sites are numbered in the order in which the structure lists them.", "The values leave out spin–orbit coupling.", "The remaining notes are on the crystal's structure and ground state.", "Without a U, r²SCAN can turn an insulating oxide or halide with moments into a metal.", "The magnetic orders were compared without spin–orbit coupling, which is strong on Ir, and can change which is lowest.", "r²SCAN can give a metal moments that are too large, or that the real one lacks, and can choose the wrong order."], "caution": "The crystal's structure or ground state is in some doubt; see the notes after the results.", "structure": {"origin_choice": 2, "cell": {"a": 5.475, "c": 25.923}, "sites": [["Sr", "16d", 0, 0.25, 0.0504], ["Ir", "8a", 0, 0.25, 0.375], ["O", "16d", 0, 0.25, 0.2952], ["O", "16f", 0.1963, 0.4463, 0.125]], "relaxed_in": "r²SCAN", "starting_structure": "a measured one from the Crystallography Open Database"}, "values": {"replaces": "O", "site": ["O", "16f", 0.1963, 0.4463, 0.125], "heat_of_solution_from_its_element_eV": 0.73, "chemical_potential_of_the_replaced_atom_for_that_heat_from_its_element_eV": -1.63, "heat_of_solution_at_saturation_eV": 6.22, "change_of_volume_Å3_per_solute_atom": 5.4}, "ground_state": {"method": "r²SCAN", "program": "dft", "energy_above_hull_meV_per_atom": 7, "magnetic_order": "ferromagnetic", "kind_of_order_is_decided_in_this_method": false}, "notes_on_the_results": {"notes": ["One atom of B took the place of one of O in a ferromagnetic supercell of 112 atoms that repeats every 10.9 Å, and the atoms were relaxed in the fixed cell. Each of two unlike sites was calculated.", "Its heat of solution on O2 is 0.73 eV, counted from α-rhombohedral B (space group R-3m). That is for the growth of the host that favours the solute most, with a chemical potential, counted from the element at 0 K, of −1.63 eV for O, in equilibrium with elemental Ir, solid Sr₇Ir₄O₁₅ (structure by analogy) and solid Sr₄IrO₆ from the Materials Project. The heat would be 3.63 eV on O1. At saturation the heat on O2 is 6.22 eV, with chemical potentials, counted from the elements at 0 K, of −5.49 eV for B and −1.63 eV for O, in equilibrium with elemental Ir, solid Sr₇Ir₄O₁₅ (structure by analogy), solid Sr₄IrO₆ from the Materials Project and solid Sr₃(BO₃)₂ from the Materials Project. That heat depends on how stable solid Sr₇Ir₄O₁₅ really is, for which only a predicted structure was used. The higher the heat at saturation, the less dissolves there. The other elements' sites weren't calculated, and may be cheaper.", "With the B on O2, relaxing moves the nearest atoms: 2 Ir by 0.12 Å inwards. The B ends 0.19 Å off the site, and as nearest neighbours has 2 Ir at 1.83 Å. By the cell's stress and the host's bulk modulus, each atom of B would swell the crystal by 5.4 Å³, or 39% of a mean atom's volume. The B has next to no moment. It changes the crystal's net moment by −0.72 μB.", "On O1 the B would change the volume by +8.5 Å³, and has 1 Ir at 1.78 Å and 1 Sr at 2.72 Å.", "No site between the atoms was calculated. Each cell was relaxed again after the B had been pushed 0.3 Å off its place, so that no symmetry could hold it. That gained no more than 0.02 eV. A lower form may still have been missed. Zero-point motion and the entropy of vibrations are left out.", "The remaining notes are on the crystal's structure and ground state.", "The magnetic order is undecided, since the lowest states are too close to rank with confidence.", "The Ir ions lie on a symmetry axis and, by a rough count from the net moment, may have their d level partly filled. Uniform strains that split it led to no clearly lower state, but no run started from a Jahn–Teller distortion that alternates from ion to ion. So r²SCAN could have missed a gap that needs such a distortion, or an order of the orbitals or charges.", "The ground state's Fermi level lies about 0.7 eV below a gap of about 0.8 eV, with 4 holes between them for every 28 atoms.", "Spin–orbit coupling takes the ground state's largest spin moment from 0.46 to 0.09 μB."]}, "run_times": {"this_property": ["Choice of a supercell, 2 runs: 1 to 2 s each on 16 vCPUs (AMD EPYC).", "r²SCAN single point (28 atoms, 384 k-points, spin-polarised): 78 s on 16 vCPUs (AMD EPYC).", "r²SCAN single point, 2 runs (28 atoms, 384 k-points, spin-polarised): 63 to 76 s each on 16 vCPUs (AMD EPYC).", "r²SCAN single point, 2 runs (112 atoms, 96 k-points, spin-polarised): 8.1 min each on 32 vCPUs (AMD EPYC).", "r²SCAN relaxation in a fixed cell, 6 runs (112 atoms, 12 k-points, spin-polarised): from 3.6 min (7 steps) to 6.2 min (8 steps) on 16 vCPUs (AMD EPYC), summing to 27 min.", "Together these used 17 vCPU-hours.", "Its runs, timed or not, include those on the perfect crystal, but not any shared ones behind its elements' energies and its competing phases."]}}